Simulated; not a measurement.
{"formula": "Cs2ZnF4", "space_group": "I4/mmm", "property": "spin–orbit splittings at the band edges", "method": {"name": "r²SCAN with spin–orbit coupling", "program": "dft", "known_error": "In our tests on 11 semiconductors with no atom heavier than tellurium, r²SCAN's split-off energies were typically 5% under the measured ones (in Carrier and Wei, arXiv:cond-mat/0403409), while its gaps are usually too narrow, and its spin splittings have had only one test against measurement (Sakano et al., arXiv:1205.3005)."}, "notes": ["The bands, and so the gap, were made self-consistent with spin–orbit coupling, with no atom moved.", "The crystal has an inversion, which with time reversal keeps every level twofold, so no band's spins are split.", "Coordinates of k are in the reciprocal axes of the conventional cell.", "The remaining notes are on the crystal's structure and ground state.", "The gap of a halide in r²SCAN is typically 25 to 35% too narrow, by our tests."], "caution": "The crystal's structure or ground state is in some doubt; see the notes after the results.", "structure": {"cell": {"a": 4.265, "c": 14.504}, "sites": [["Cs", "4e", 0, 0, 0.3526], ["Zn", "2a", 0, 0, 0], ["F", "4c", 0, 0.5, 0], ["F", "4e", 0, 0, 0.1359]], "relaxed_in": "r²SCAN", "starting_structure": "a calculated one, made by putting other elements into a structure from the Materials Project or the Crystallography Open Database and relaxing it with the learned potential PET-OMat"}, "values": {"r²SCAN_gap_without_the_coupling_eV": 5.41, "r²SCAN_gap_with_the_coupling_eV": 5.41, "valence_top_at": "zone-boundary point k = (0.5, 0.5, 0)", "conduction_bottom_at": "Γ", "valence_spin_splitting_meV": 0, "valence_spin_splitting_coefficient_α_eV_Å": 0, "conduction_spin_splitting_meV": 0, "conduction_spin_splitting_coefficient_α_eV_Å": 0}, "ground_state": {"method": "r²SCAN", "program": "dft", "energy_above_hull_meV_per_atom": 0, "magnetic_order": "none"}, "notes_on_the_results": {"notes": ["Without the coupling, neither edge is a threefold level that lies clear of the other bands, so no split-off energy is given.", "The remaining notes are on the crystal's structure and ground state.", "Learned potentials relaxed some other structures of this formula and put them higher, and DFT didn't calculate them, so one may still be lower."]}, "run_times": {"this_property": ["r²SCAN+SOC single point with band energies (7 atoms, 64 k-points, with a search for the band edges over many further k-points): 7 s on 16 vCPUs (AMD EPYC)."]}}